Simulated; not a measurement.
{"formula": "V3Sb4", "space_group": "C2/m", "property": "plasma frequency and Fermi velocity", "method": {"name": "r²SCAN", "program": "The DFT code and BoltzTraP2 26.3.1", "known_error": "In our tests on 28 metals, its plasma frequencies missed the measured ones by 13% in the median and were mostly too high, most of all in the magnets Fe and FeSn, at 1.7 and 2.6 times the measured."}, "notes": ["BoltzTraP2 interpolated the bands from 4085 irreducible k-points. The sums over the Fermi surface are at 300 K, without spin–orbit coupling. The plasma frequency is Drude's, unscreened. All electrons are taken to have one mean free path λ, which isn't calculated. Correlations that make electrons heavier are left out.", "These are the figures of the magnetic order that is given, and can change much with that order.", "The remaining notes are on the crystal's structure and ground state.", "r²SCAN can give a metal moments that are too large, or that the real one lacks, and can choose the wrong order.", "r²SCAN's large moments on V made several metals' volumes over 5% too large in our tests."], "caution": "Some of these results are doubtful; see the notes after them.", "values": {"plasma_frequency_eV": 1.34, "rms_fermi_velocity_1e5_m_per_s": 2.65, "resistivity_times_mean_free_path_1e-16_ohm_m2": 78.7, "lowest_plasma_frequency_eV": 0.89, "highest_plasma_frequency_eV": 1.79, "resistivity_times_mean_free_path_along_best_axis_1e-16_ohm_m2": 47.3, "resistivity_times_mean_free_path_along_worst_axis_1e-16_ohm_m2": 148}, "structure": {"cell": {"a": 12.82, "b": 4.362, "c": 5.543, "beta": 105.99}, "sites": [["V", "2a", 0, 0, 0], ["V", "4i", 0.2121, 0, 0.3652], ["Sb", "4i", 0.1784, 0, 0.8343], ["Sb", "4i", 0.4358, 0, 0.6782]], "relaxed_in": "r²SCAN", "starting_structure": "a calculated one from the Alexandria database"}, "ground_state": {"method": "r²SCAN", "program": "dft", "energy_above_hull_meV_per_atom": 0, "magnetic_order": "antiferromagnetic"}, "notes_on_the_results": {"notes": ["The plasma frequency is 1.79 eV along b, 1.18 at 4° from [10−1] and 0.89 at 24° from the normal to the ab plane, with a root mean square of 1.34. On their own k-mesh, these sums have 0.21 states per eV and atom at the Fermi level.", "The resistivity times λ is 47.3 × 10⁻¹⁶ Ω m² along b, 97.7 at 8° from [10−1] and 148 at 28° from the normal to the ab plane, with a harmonic mean of 78.7.", "In this method it has few carriers, whose number rests on a slight overlap of the bands, so these figures are only rough."]}, "run_times": {"this_property": ["r²SCAN single point with band energies, 15 runs (14 atoms, 400 k-points, spin-polarised): from 33 s (bands at 82 k-points) to 2.6 min (bands at 681 k-points) on 16 vCPUs (AMD EPYC), summing to 24 min.", "BoltzTraP2, band interpolation and Boltzmann transport, 4 runs (14 atoms): from 3 s (10 bands, 82 irreducible k-points) to 13 s (12 bands, 1,411 irreducible k-points) on 4 vCPUs (AMD EPYC), summing to 25 s.", "BoltzTraP2, band interpolation and Boltzmann transport (14 atoms, 10 bands, 4,085 irreducible k-points): 43 s on 32 vCPUs (AMD EPYC).", "Together these used 6.8 vCPU-hours."]}}